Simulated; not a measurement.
{"formula": "Fe2As2O7·2H2O", "space_group": "P2_1/c", "property": "magnetic ground state among collinear orders", "method": {"name": "r²SCAN+U (U = 2.5 eV on Fe)", "program": "dft", "known_error": "On oxides and halides with a U in our tests, it told rightly whether a magnet has a net moment or is an antiferromagnet in 158 of 184, missed measured ordered moments by 0.3 μB on average, and gave an order to 10 of 11 that really have none. Its competing phases and elements may have used any of our builds. Put on one zero, their energies agreed within 0.13 meV per atom in nine of ten, but about one magnetic run in fifty ended in another state."}, "notes": ["The moments are spins alone, and a site's is that within a sphere whose radius is about 0.4 of its atom's shortest bond.", "A label such as Fe1 counts that element's sites, in the structure's order.", "In our tests on oxides, the gap in r²SCAN with a U missed measured ones by 0.5 eV on average, and was about as often too wide as too narrow."], "caution": "Some of these results are doubtful; see the notes after them.", "values": {"magnetic_order": "antiferromagnetic", "kind_of_order_is_decided_in_this_method": true, "net_moment_μB_per_formula_unit": 0.0, "site_moments_μB": {"Fe1": [3.45, -3.45], "Fe2": [3.46, -3.46], "O2": [0.04, -0.04], "O4": [0.03, -0.03], "O7": [0.03, -0.03], "O8": [0.04, -0.04]}, "list_of_orders": [{"order": "the ground state's order (spins opposed in none of the Fe1–Fe2 pairs at 3.30 Å, none at 3.35 Å, all of the Fe2–Fe2 pairs at 4.77 Å, none of the Fe1–Fe1 pairs at 4.84 Å and all at 4.85 Å)", "energy_meV_per_magnetic_atom": -2.3}, {"order": "spins opposed in none of the Fe1–Fe2 pairs at 3.30 Å, none at 3.35 Å, all of the Fe2–Fe2 pairs at 4.77 Å, all of the Fe1–Fe1 pairs at 4.84 Å and none at 4.85 Å", "energy_meV_per_magnetic_atom": -2.0}, {"order": "spins opposed in none of the Fe1–Fe2 pairs at 3.30 Å, all at 3.35 Å, none of the Fe2–Fe2 pairs at 4.77 Å, none of the Fe1–Fe1 pairs at 4.84 Å and all at 4.85 Å", "energy_meV_per_magnetic_atom": -2.0}, {"order": "spins opposed in all of the Fe1–Fe2 pairs at 3.30 Å, all at 3.35 Å, none of the Fe2–Fe2 pairs at 4.77 Å, none of the Fe1–Fe1 pairs at 4.84 Å and none at 4.85 Å", "energy_meV_per_magnetic_atom": -0.9}, {"order": "parallel spins", "energy_meV_per_magnetic_atom": 0}]}, "structure": {"cell": {"a": 6.665, "b": 14.438, "c": 9.544, "beta": 127.51}, "sites": [["Fe", "4e", 0.1777, 0.1135, 0.416], ["Fe", "4e", 0.3029, 0.7462, 0.8508], ["H", "4e", 0.0339, 0.5519, 0.703], ["H", "4e", 0.1374, 0.0278, 0.7415], ["H", "4e", 0.3775, 0.6046, 0.5396], ["H", "4e", 0.444, 0.1769, 0.8185], ["As", "4e", 0.1331, 0.185, 0.0672], ["As", "4e", 0.3847, 0.5814, 0.1473], ["O", "4e", 0.0276, 0.4996, 0.2654], ["O", "4e", 0.0419, 0.2003, 0.1957], ["O", "4e", 0.0996, 0.6564, 0.6411], ["O", "4e", 0.1872, 0.6499, 0.1538], ["O", "4e", 0.3007, 0.0292, 0.6253], ["O", "4e", 0.318, 0.0834, 0.1425], ["O", "4e", 0.3301, 0.2288, 0.6019], ["O", "4e", 0.4464, 0.6254, 0.0143], ["O", "4e", 0.4875, 0.6558, 0.5623]], "relaxed_in": "r²SCAN+U (U = 2.5 eV on Fe)", "starting_structure": "a measured one from the Crystallography Open Database"}, "ground_state": {"method": "r²SCAN+U", "program": "dft", "energy_above_hull_meV_per_atom": 13}, "notes_on_the_results": {"notes": ["By their coarse meshes of k-points, the list's energies can be several meV off.", "Spins are parallel out to 3.35 Å, and opposed in all of the Fe2–Fe2 pairs at 4.77 Å and in none of the Fe1–Fe1 pairs at 4.84 Å. The spins form (1 0 −2) layers 1.2 to 3.5 Å apart, two up and two down.", "This is the lowest state found from 50 collinear starts. The list's distances and energies, per Fe, are from rougher runs with fewer k-points, on the structure relaxed from parallel spins. With the full k-points, and relaxed only where that promised a gain, this state lies 2.3 meV per Fe below parallel spins. Relaxing this order promised next to no gain, so its structure is the one to which the parallel start relaxed. The list leaves out further states, from −1.9 up.", "The electrons with a U may settle in several states, and this is the lowest that a search found in this cell."]}}